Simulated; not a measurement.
{"formula": "Ba2Mg7F18", "space_group": "P-1", "property": "electric field gradients and quadrupole couplings", "method": {"name": "r²SCAN", "program": "dft", "known_error": "In our tests on 74 crystals, 83 quadrupole couplings of various elements lay typically 10% from the measured ones, and within 25% four times in five, though small ones can be far off."}, "notes": ["The gradients are for atoms at rest. Vzz is the tensor's principal value of largest size. A coupling is the size of eQVzz/h, for the isotope's tabulated quadrupole moment Q (Stone, IAEA, INDC(NDS)-0833, 2021). A site's number counts its element's sites in the structure's order.", "The remaining notes are on the crystal's structure and ground state.", "The gap of a halide in r²SCAN is typically 25 to 35% too narrow, by our tests."], "caution": "Some of these results are doubtful; see the notes after them.", "values": {"sites": {"Ba": {"Vzz_1e21_V_per_m2": 2.51, "asymmetry": 0.67, "isotope": "137Ba", "quadrupole_coupling_size_MHz": 14.3, "highest_NQR_line_MHz": 7.67}, "Mg1": {"Vzz_1e21_V_per_m2": 0.83, "asymmetry": 0.4, "Vzz_axis": "at 89° to its shortest bond (to F)", "isotope": "25Mg", "quadrupole_coupling_size_MHz": 4.01, "highest_NQR_line_MHz": 1.17}, "Mg2": {"Vzz_1e21_V_per_m2": 0.7, "asymmetry": 0.7, "Vzz_axis": "at 88° to its shortest bond (to F)", "isotope": "25Mg", "quadrupole_coupling_size_MHz": 3.37, "highest_NQR_line_MHz": 0.935}, "Mg3": {"Vzz_1e21_V_per_m2": -0.73, "asymmetry": 0.2, "Vzz_axis": "towards a neighbouring F", "isotope": "25Mg", "quadrupole_coupling_size_MHz": 3.53, "highest_NQR_line_MHz": 1.05}, "Mg4": {"Vzz_1e21_V_per_m2": 0.57, "asymmetry": 0.75, "Vzz_axis": "at 81° to its shortest bond (to F)", "isotope": "25Mg", "quadrupole_coupling_size_MHz": 2.75, "highest_NQR_line_MHz": 0.758}, "F1": {"Vzz_1e21_V_per_m2": 2.35, "asymmetry": 0.43}, "F2": {"Vzz_1e21_V_per_m2": -4.66, "asymmetry": 0.54}, "F3": {"Vzz_1e21_V_per_m2": 2.35, "asymmetry": 0.63}, "F4": {"Vzz_1e21_V_per_m2": -3.75, "asymmetry": 0.89}, "F5": {"Vzz_1e21_V_per_m2": -1.93, "asymmetry": 0.5}, "F6": {"Vzz_1e21_V_per_m2": -2.98, "asymmetry": 0.58}, "F7": {"Vzz_1e21_V_per_m2": -2.61, "asymmetry": 0.15}, "F8": {"Vzz_1e21_V_per_m2": 1.72, "asymmetry": 0.99}, "F9": {"Vzz_1e21_V_per_m2": 3.9, "asymmetry": 1.0}}}, "structure": {"cell": {"a": 6.917, "b": 7.177, "c": 7.421, "alpha": 94.48, "beta": 92.65, "gamma": 116.19}, "sites": [["Ba", "2i", 0.3138, 0.6893, 0.1326], ["Mg", "1a", 0, 0, 0], ["Mg", "2i", 0.18, 0.3828, 0.695], ["Mg", "2i", 0.1912, 0.8754, 0.6802], ["Mg", "2i", 0.389, 0.2704, 0.3789], ["F", "2i", 0.0789, 0.2781, 0.9233], ["F", "2i", 0.0955, 0.1312, 0.257], ["F", "2i", 0.1045, 0.6065, 0.7783], ["F", "2i", 0.103, 0.7714, 0.4291], ["F", "2i", 0.2796, 0.0097, 0.9405], ["F", "2i", 0.2901, 0.1734, 0.6183], ["F", "2i", 0.3232, 0.5118, 0.4775], ["F", "2i", 0.4777, 0.5595, 0.8184], ["F", "2i", 0.4933, 0.9213, 0.6805]], "relaxed_in": "r²SCAN", "starting_structure": "a calculated one from the Open Quantum Materials Database"}, "ground_state": {"method": "r²SCAN", "program": "dft", "energy_above_hull_meV_per_atom": 0, "magnetic_order": "none"}, "notes_on_the_results": {"notes": ["Where the asymmetry is near 1, Vzz's sign and axis say little."]}, "run_times": {"this_property": ["r²SCAN single point with electric field gradients (27 atoms, 144 k-points): 18 s on 16 vCPUs (AMD EPYC)."]}}